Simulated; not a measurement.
{"formula": "NaClO3", "space_group": "P2_13", "property": "the electronic and static permittivities, Born charges and optical vibrations at Γ", "method": {"name": "the dielectric response, starting from the crystal as relaxed in PBE", "program": "our DFT code", "run_in": "PBE", "as_run": ["Our DFT code calculated the response to a field and the vibrations at Γ by perturbation theory in PBE, for the relaxed crystal."], "by_quantity": ["birefringence: PBE, of the electrons alone, at long wavelengths; in size", "refractive index: PBE, of the electrons alone, at long wavelengths"], "in_general": "Perturbation theory gives the electronic permittivity and, except in most magnets, the Born charges. Where it can't take the ground state's functional, another stands in. Harmonic vibrations give the ions' part. Against measurements, r²SCAN's electronic permittivity was typically 5% off (HSE06's 2%), at worst 31% high or 66% low, and the top frequency 3%. Across 120 crystals, r²SCAN's static permittivity was typically 4% off below 20, and 21% above. Our DFT code gives the electrons' response and force constants. A repeat uses VASP. Our own scripts take slopes where runs give only forces or Berry phases, impose symmetry and sum rules, find the modes, and apply Gonze and Lee's formulas."}, "notes": ["Our DFT code calculated the response to a field and the vibrations at Γ by perturbation theory in PBE, for the relaxed crystal."], "values": {"electronic_permittivity": 2.33, "static_permittivity": 5.8, "refractive_index": 1.526, "birefringence": 0, "lowest_optical_vibration_at_Γ_in_cm⁻¹": 67, "highest_vibration_at_Γ_without_the_longitudinal_shift_in_cm⁻¹": 941, "highest_vibration_at_Γ_with_the_longitudinal_shift_in_cm⁻¹": 983}, "structure": {"cell": {"a": 6.711}, "sites": [["Na", "4a", 0.0671, 0.0671, 0.0671], ["Cl", "4a", 0.4189, 0.4189, 0.4189], ["O", "12b", 0.0015, 0.1947, 0.4047]], "relaxed_in": "PBE", "starting_structure": "a measured one from the Crystallography Open Database"}, "notes_on_the_results": {"notes": ["Electronic permittivity ε∞, with the ions held: 2.33. Well below the gap and above the vibrations, the mean gives a refractive index of 1.526.", "Born charges in e, as means over directions: Na +1.17, Cl +2.16 (principal values +1.12, +2.68 and +2.68), O −1.11 (principal values −2.00, −0.71 and −0.62).", "Static permittivity, with the ions free and the cell held: 5.77. Of the 3.44 that the ions add to the mean, 1.05 comes from the vibration at 133 cm⁻¹ (kinetic energy 46% O and 46% Na), 0.62 from that at 163 cm⁻¹ (57% Na, 32% O and 12% Cl) and 0.55 from that at 120 cm⁻¹ (47% Na and 46% O). The lowest vibration that adds 0.1 or more is at 75 cm⁻¹ (44% O, 29% Na and 27% Cl), and adds 0.41. The polar vibrations' mean frequency, weighted by what each adds and taken over inverse squares, is 126 cm⁻¹.", "Optical vibrations at Γ, without the longitudinal shift, run from 67 to 941 cm⁻¹, and number 57. The lowest one's kinetic energy is 51% O, 29% Cl and 20% Na, and the highest one's 62% O and 38% Cl. With the field that a long polar wave brings, the highest frequency in any direction is 983 cm⁻¹."]}, "run_times": {"this_calculation": ["Our DFT code, PBE DFPT Γ-point phonons, permittivity and Born charges with their ground state (20 atoms, 32 k-points): 82 s on 16 vCPUs (AMD EPYC)."]}}